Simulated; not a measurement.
{"formula": "Ta4GaGe", "space_group": "P4/mcc", "property": "electric field gradients and quadrupole couplings", "method": {"name": "r²SCAN", "program": "dft", "known_error": "In our tests on 74 crystals, 83 quadrupole couplings of various elements lay typically 10% from the measured ones, and within 25% four times in five, though small ones can be far off."}, "notes": ["The gradients are for atoms at rest. Vzz is the tensor's principal value of largest size. A coupling is the size of eQVzz/h, for the isotope's tabulated quadrupole moment Q (Stone, IAEA, INDC(NDS)-0833, 2021).", "Spin–orbit coupling is left out, which can move the gradients at and beside Ta. In our tests it moved some heavy elements' by next to nothing, and Bi's in Bi₂Se₃ by over half."], "caution": "Some of these results are doubtful; see the notes after them.", "structure": {"cell": {"a": 6.241, "c": 5.155}, "sites": [["Ta", "8m", 0.159, 0.3415, 0], ["Ga", "2a", 0, 0, 0.25], ["Ge", "2c", 0.5, 0.5, 0.25]], "relaxed_in": "r²SCAN", "starting_structure": "a calculated one from the Alexandria database"}, "values": {"sites": {"Ta": {"Vzz_1e21_V_per_m2": 12.5, "asymmetry": 0.1, "isotope": "181Ta", "quadrupole_coupling_size_MHz": 958, "highest_NQR_line_MHz": 205}, "Ga": {"Vzz_1e21_V_per_m2": 7.32, "asymmetry": 0.0, "Vzz_axis": "along c (towards a neighbouring Ga)", "isotope": "69Ga", "quadrupole_coupling_size_MHz": 30.3, "highest_NQR_line_MHz": 15.1}, "Ge": {"Vzz_1e21_V_per_m2": 12.2, "asymmetry": 0.0, "isotope": "73Ge", "quadrupole_coupling_size_MHz": 57.9, "highest_NQR_line_MHz": 9.66}}}, "ground_state": {"method": "r²SCAN", "program": "dft", "energy_above_hull_meV_per_atom": 37, "magnetic_order": "none"}, "notes_on_the_results": {"notes": ["By Löwdin's projections, Ga's p orbital along the axis of Vzz holds 0.75 electrons, and the two across it 0.98 each on average. These counts move charge from anions to cations, so they compare only between sites with like neighbours, and to about 0.03 electron. In our tests such counts followed large changes of a gradient, but not always those of about 10%.", "At Ta and Ge, a coarser mesh of k-points may change the gradient by up to a quarter, or by 0.04 × 10²¹ V/m² where it is small."]}, "run_times": {"this_property": ["r²SCAN single point with electric field gradients (12 atoms, 900 k-points): 11 s on 16 vCPUs (AMD EPYC).", "r²SCAN single point with electric field gradients (12 atoms, 432 k-points): 15 s on 4 vCPUs (AMD EPYC).", "r²SCAN single point (12 atoms, 432 k-points): 30 s on 4 vCPUs (AMD EPYC).", "Together these used 5.9 vCPU-minutes."]}}